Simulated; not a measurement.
{"formula": "Ti3RuO8", "space_group": "Immm", "property": "dielectric response", "method": {"name": "PBEsol+U (U = 3.5 eV on Ru) perturbation theory, at 0 K, in its magnetic order", "program": "dft", "known_error": "In our tests of PBEsol on magnetic insulators, nearly all with a U, the electronic permittivity was typically 17% above the measured one (17 crystals, whose mean errors ran from 5 to 40%), and the static one typically 15% off, mostly too high, and at worst by about 43% (19, many measured at room temperature), but no tested crystal had a moment on a 4d or 5d metal."}, "notes": ["HSE06, or a U, can also open a gap in a crystal that is really a metal, and an insulator's response then doesn't apply to it.", "The indices and the reflectance, at normal incidence, hold well below the gap and above the vibrations, and the polarisability is by Clausius and Mossotti's relation. A single permittivity is a mean over directions, and the single index and the reflectance follow from the mean electronic permittivity. The principal indices are listed lowest first, and the birefringence is their spread.", "Tensors have x along a and y in the plane of a and b, and a Born tensor is that of the atom at its site's listed position, with a row for each direction of the field. An element's sites are numbered in the structure's order.", "The listed frequencies are harmonic, at Γ and transverse, with each degenerate set given once, and a negative one is imaginary. Stability away from Γ wasn't calculated.", "The remaining notes are on the crystal's structure and ground state.", "Without a U, r²SCAN can turn an insulating oxide or halide with moments into a metal.", "r²SCAN can give a metal moments that are too large, or that the real one lacks, and can choose the wrong order."], "caution": "Some of these results are doubtful; see the notes after them.", "values": {"static_permittivity": null, "electronic_permittivity": 8.98, "ionic_permittivity": null, "refractive_index": 3.0, "principal_refractive_indices": [2.909, 2.962, 3.116], "birefringence": 0.207, "reflectance_below_the_gap": 0.25, "electronic_polarisability_Å3_per_formula_unit": 21.7, "static_permittivity_tensor": null, "electronic_permittivity_tensor": [[9.71, 0, 0], [0, 8.78, 0], [0, 0, 8.46]], "born_charges_e": [{"site": "Ti1", "mean": 7.04, "tensor": [[8.63, 0, 0], [0, 7.01, 0], [0, 0, 5.47]]}, {"site": "Ti2", "mean": 7.0, "tensor": [[7.6, 0, 0], [0, 5.68, 0], [0, 0, 7.71]]}, {"site": "Ru", "mean": 5.01, "tensor": [[5.07, 0, 0], [0, 6.8, 0], [0, 0, 3.16]]}, {"site": "O1", "mean": -3.31, "tensor": [[-3.83, 0, 0], [0, -4.77, 0], [0, 0, -1.31]]}, {"site": "O2", "mean": -3.45, "tensor": [[-3.63, 0, 0], [0, -5.45, 0], [0, 0, -1.26]]}, {"site": "O3", "mean": -3.13, "tensor": [[-3.49, 0, 0.15], [0, -1.19, 0], [-0.31, 0, -4.73]]}], "infrared_active_frequencies_cm-1": [-38, 98, 141, 213, 217, 276, 293, 300, 360, 366, 429, 437, 468, 474, 502, 538, 683], "permittivity_that_each_adds": null, "other_optical_frequencies_cm-1": [81, 133, 152, 253, 268, 275, 402, 414, 449, 453, 476, 493, 551, 594, 696, 786], "highest_polar_longitudinal_frequency_cm-1": 767}, "structure": {"cell": {"a": 5.95, "b": 6.478, "c": 6.536}, "sites": [["Ti", "2a", 0, 0, 0], ["Ti", "4f", 0.2461, 0.5, 0], ["Ru", "2b", 0, 0.5, 0.5], ["O", "4g", 0, 0.3064, 0], ["O", "4h", 0, 0.1983, 0.5], ["O", "8m", 0.2426, 0, 0.1994]], "relaxed_in": "r²SCAN", "starting_structure": "an ordered model of a disordered alloy, made by putting other elements into a structure from the Materials Project or the Crystallography Open Database and relaxing it with the learned potential PET-OMat"}, "ground_state": {"method": "r²SCAN", "program": "dft", "energy_above_hull_meV_per_atom": 46, "magnetic_order": "antiferromagnetic"}, "notes_on_the_results": {"notes": ["In r²SCAN the gap is under 0.3 eV, so the crystal was relaxed again in PBEsol+U, with a U of 3.5 eV on Ru. These results are for that crystal, and the structure that is given is the one from which it began. The new cell is 0.7% smaller, and its gap on the k-mesh is 0.81 eV.", "The least direct gap is only 1.17 eV in PBEsol+U, whose gaps are usually too narrow, so the electronic permittivity and the figures that follow from it may be too large. In our tests r²SCAN's ε∞ was 7% above measurement in GaAs, but 29% in Cu₂O, whose band edge has d states.", "The static permittivity is too unsure to count as a result. A vibration at Γ is imaginary, at 38i cm⁻¹, so in PBEsol+U the crystal would distort, unless zero-point motion or heat holds it. The ions' response holds only at a minimum. Moving the atoms along the vibration at 38i cm⁻¹ would lower the space group to Imm2. From the electrons and the real vibrations alone, the static permittivity would be 54.9 along a, 117 along b and 155 along c, with a mean of 109.", "The lowest optical vibration's kinetic energy is 73% Ti and 18% O, and the highest one's 100% O.", "By site, the lowest vibration's kinetic energy is 72% Ti2 and 12% O3.", "The crystal has no gap in r²SCAN, and a separate run found one of 1.50 eV in HSE06.", "With so narrow a gap the electronic permittivity can be far off.", "The structure's symmetry forbids piezoelectricity.", "The remaining notes are on the crystal's structure and ground state.", "The ground state leaves out spin–orbit coupling, which is strong on Ru, and can change or remove the moments, and with them the order and any gap."]}, "run_times": {"this_property": ["r²SCAN+U single point (24 atoms, 36 k-points, spin-polarised): 11 s on 4 vCPUs (AMD EPYC).", "r²SCAN+U single point, 2 runs (24 atoms, spin-polarised): 9 s (160 k-points) and 22 s (192 k-points) on 16 vCPUs.", "r²SCAN+U relaxation (24 atoms, 96 k-points, spin-polarised, 5 steps): 12 s on 16 vCPUs (AMD EPYC).", "PBEsol+U single point, 4 runs (24 atoms, spin-polarised): from 6 s (24 k-points, light settings) to 9 s (36 k-points) on 4 vCPUs (AMD EPYC), summing to 30 s.", "PBEsol+U single point (24 atoms, 160 k-points, spin-polarised): 6 s on 16 vCPUs (AMD EPYC).", "PBEsol+U search for the lowest filling of the orbitals, 2 runs (24 atoms, 3×3×3 k-mesh, spin-polarised, light settings): 7 to 49 s each on 4 vCPUs (AMD EPYC).", "PBEsol+U relaxation (24 atoms, 36 k-points, spin-polarised, 6 steps): 9 s on 16 vCPUs (AMD EPYC).", "PBEsol+U single point with band energies, 2 runs (24 atoms, 160 k-points, spin-polarised): 10 s (bands at 12 k-points) and 17 s (bands at 92 k-points) on 16 vCPUs (AMD EPYC).", "PBEsol+U DFPT Γ-point phonons, permittivity and Born charges with their ground state (24 atoms, 96 k-points, 384-point k-mesh for the field's response in a reduced basis, spin-polarised): 30 min on 16 vCPUs (AMD EPYC).", "Together these used 8.4 vCPU-hours."]}}